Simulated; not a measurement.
{"formula": "KPbLaCl6", "space_group": "P4_2nm", "property": "relaxed structure and formation energy", "method": {"name": "r²SCAN+rVV10", "program": "dft"}, "notes": ["A learned potential took the relaxation's first steps, and DFT finished it. No distortion of lower symmetry was looked for, except any that an order of spins or orbitals brings, so the crystal may be unstable against one.", "The values with spin–orbit coupling rest on a further run, with no atom moved. All the others leave it out. In our tests on four compounds of Pb, formation energies lay 0.12 eV per atom below measured enthalpies on average without the coupling, and 0.03 below with it.", "The hull is built from a list of measured and predicted phases of these elements, in the same method. Most of those were relaxed by a learned potential and then loosely by DFT, which in a few left the potential's cell as it was.", "Without spin–orbit coupling, which lowers free atoms of Tl, Pb, Bi and Po, the cohesive energy is too high.", "A label such as Cl1 counts that element's sites, in the structure's order.", "The formation energy is relative to bcc K, fcc Pb, double hcp La and Cl₂ molecules.", "Our list of phases has no other structure of this formula, so none was compared.", "Without spin–orbit coupling, the gap in r²SCAN+rVV10 of a halide of Tl or Pb is typically about 10% too narrow.", "With spin–orbit coupling a gap in r²SCAN+rVV10 is usually too narrow, so it needn't be nearer the real one than the gap without."], "values": {"formation_energy_eV_per_atom": -2.189, "energy_above_hull_meV_per_atom": 104, "cohesive_energy_eV_per_atom": 3.98, "band_gap_eV": 4.55, "gap_is_direct": true, "least_direct_gap_eV": 4.55, "density_g_per_cm3": 3.25, "volume_Å3_per_atom": 33.91, "magnetic_order": "none", "formation_energy_with_spin_orbit_eV_per_atom": -2.153, "band_gap_with_spin_orbit_eV": 3.94, "least_direct_gap_with_spin_orbit_eV": 3.98, "dimensions_of_bonding": 3, "is_polar": true, "nearest_neighbours_Å": {"La–Cl": 2.8, "Pb–Cl": 2.88, "K–Cl": 3.01}, "neighbours": {"K": "6 Cl (2 at 3.01, 2 at 3.07 and 2 at 3.08 Å) [KCl₆ octahedron, angles 76 to 102°]", "Pb": "6 Cl (2 at 2.88 and 4 at 2.89 Å) [PbCl₆ octahedron, angles 75 to 99°]", "La": "6 Cl at 2.80 Å [LaCl₆ octahedron, angles 79 to 98°]", "Cl1": "1 La at 2.80 Å, 1 Pb at 2.89 Å and 1 K at 3.01 Å", "Cl2": "1 La at 2.80 Å, 1 Pb at 2.88 Å and 1 K at 3.08 Å", "Cl3": "1 La at 2.80 Å, 1 Pb at 2.89 Å and 1 K at 3.07 Å"}, "lowest_mixture_of_other_formulas": [{"formula": "KLaCl4", "space_group": "Pnma", "share_of_atoms": 0.667, "formation_energy_eV_per_atom": -2.708, "structure_is_from": "Alexandria"}, {"formula": "PbCl2", "space_group": "Pnma", "share_of_atoms": 0.333, "formation_energy_eV_per_atom": -1.464, "structure_is_from": "the Materials Project"}], "energy_above_that_mixture_meV_per_atom": 104}, "structure": {"cell": {"a": 6.754, "c": 13.382}, "sites": [["K", "2a", 0, 0, 0], ["Pb", "2a", 0, 0, 0.3331], ["La", "2a", 0, 0, 0.6661], ["Cl", "4c", 0.1853, 0.1853, 0.5042], ["Cl", "4c", 0.1994, 0.1994, 0.819], ["Cl", "4c", 0.2076, 0.2076, 0.1755]], "relaxed_in": "r²SCAN+rVV10", "before_relaxation": {"source": "a calculated one from the Alexandria database", "space_group": "P4_2nm", "cell": {"a": 6.885, "c": 13.499}, "sites": [["K", "2a", 0, 0, 0], ["Pb", "2a", 0, 0, 0.3318], ["La", "2a", 0, 0, 0.6658], ["Cl", "4c", 0.1816, 0.1816, 0.504], ["Cl", "4c", 0.1999, 0.1999, 0.8154], ["Cl", "4c", 0.2117, 0.2117, 0.1767]]}}, "notes_on_the_results": {"notes": ["Through its 6 Cl, Pb shares an edge with 1 La, and corners with 4 La. Through its 6 Cl, La shares an edge with 1 Pb, and corners with 4 Pb. That count leaves out K.", "No moments survive from a start with parallel spins.", "The band gap is direct, at R."], "on_the_method": {"known_error": "On compounds with a large volume per atom in our tests, it missed measured formation enthalpies by 0.06 eV per atom and volumes by 1.7% on average. Its competing phases and elements may have used any of our builds. Put on one zero, their energies agreed within 0.13 meV per atom in nine of ten, but about one magnetic run in fifty ended in another state."}}, "run_times": {"relaxation_and_ground_state": ["The learned potential PET-MAD, first guess at the structure, which DFT may not use (18 atoms): 17 s on 4 vCPUs (AMD EPYC).", "r²SCAN+rVV10 single point, 3 runs (18 atoms): from 21 s (8 k-points) to 47 s (64 k-points) on 4 vCPUs (Intel Xeon), summing to 96 s.", "r²SCAN+rVV10 relaxation (18 atoms, 16 k-points, 5 steps): 12 s on 16 vCPUs (Intel Xeon).", "r²SCAN+rVV10 single point with band energies, 2 runs (18 atoms, 16 k-points): 13 s (bands at 30 k-points) and 14 s (bands at 22 k-points) on 16 vCPUs (Intel Xeon).", "r²SCAN+rVV10 single point with band energies (18 atoms, 16 k-points, bands at 7 k-points): 37 s on 4 vCPUs (Intel Xeon).", "r²SCAN+rVV10+SOC single point with band energies, 2 runs (18 atoms, 8 k-points): 27 s (with a search for the band edges over many further k-points) and 46 s (bands at 13 k-points) on 16 vCPUs (Intel Xeon).", "Together these used 40 vCPU-minutes."]}}